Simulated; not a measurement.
{"material": "amorphous SiO₂/largely crystalline HfO₂ with an oxide layer of 75% Gd and 25% Ba", "family": "dipole layers between amorphous silica and largely crystalline hafnia", "design": {"dopant": "Ba", "codopant": "Gd", "share": 75}, "added_cations_1e14_per_cm2": {"Ba": 1.81, "Gd": 5.44}, "method": "Learned potentials made this structure. NEP89 quenched the two films, and PET-MAD relaxed them, and then, with every mass set to 25 u, melted the middle of the stack at 5000 K, held it at 3200 K for 4.5 ps, cooled it to 1400 K in 9 ps and then to 100 K, and relaxed it. r²SCAN in VASP at 420 eV (PAW, Γ point, dipole correction) then relaxed it for up to 12 steps, towards 0.12 eV/Å. Atoms tagged 0 stayed where the potentials put them, and those tagged 2 moved as one body. A threshold shift is the vacuum step of a blank, which is the same stack with a layer of HfO₂, less this stack's. The learned potential is poor for open 4f shells, so it melted Y in place of Gd, and only the DFT relaxation tells the two apart. There Gd is trivalent, with its 4f electrons held in the core, so their levels are left out of the gap. Our DFT code has no PAW file of Eu, Gd or Yb with 4f in the core, so VASP calculated these cells. The undoped ones are our DFT code's.", "check_against_measurements": "This method missed its check: for six elements, differences between mean shifts were 0.32 V off, where 0.25 was allowed and predicting no change gives 0.44. That supports a large change's direction, and not its size. The other quantities are unchecked. No measured shift was compared for Ba. Measured with Gd alone, in other stacks: about −0.35 V from a cap of unknown dose, though +0.11 V without the gate's silicon overlayer (Caraveo-Frescas et al., Applied Physics Letters, 2012).", "limits": "There is no silicon channel, gate metal or fixed charge, and the layer was put at the interface by hand. The potentials have no explicit long-range electrostatics. PET-MAD's energies favour large dipoles more than r²SCAN's do, so it probably exaggerates differences between layers. The slab's free faces can set its gap. The melt's height is fixed by an assumed volume for each oxide, which the added thickness mostly repeats.", "note": "This is one small glass. Its step scatters from glass to glass by 0.6 to 1.2 V, depending on the layer, so only the mean of many is a prediction. A state's shares are of its weight inside VASP's PAW spheres, and another division would give other shares.", "zero_of_the_shifts": "The blank only adds HfO₂ to HfO₂, which should shift nothing, yet its vacuum step lies 0.26 ± 0.05 V from that of the stack with no layer, for an unknown cause. So the zero of these shifts is unsure by about that much, and those from the blank were mostly more negative than the measured ones.", "threshold_shift_of_all_cells_V": {"mean": -0.857, "standard_error": 0.074, "cells": 128, "mean_from_the_stack_with_no_layer": -0.592}, "r2SCAN": {"vacuum_step_hafnia_less_silica_eV": -1.701, "slab_gap_eV": 4.124, "highest_filled_state_shares": {"O": 0.93, "Si": 0.0, "Hf": 0.04, "Ba": 0.0, "Gd": 0.03}, "lowest_empty_state_shares": {"O": 0.15, "Si": 0.0, "Hf": 0.85, "Ba": 0.0, "Gd": 0.0}, "threshold_shift_V": 0.406, "largest_force_left_eV_per_angstrom": 0.104, "dopants": {"Ba": {"effective_coordination_number": 5.49, "oxygen_bond_angstrom": 2.786, "share_of_its_oxygens_on_Si": 0.25, "share_of_its_oxygens_on_Hf": 0.58}, "Gd": {"effective_coordination_number": 5.17, "oxygen_bond_angstrom": 2.285, "share_of_its_oxygens_on_Si": 0.39, "share_of_its_oxygens_on_Hf": 0.52}}, "Si_O_Si_bridges": 44, "oxygens_on_one_Si": 8, "O_O_bonds": 0}, "structure_from_the_learned_potentials": {"cell_angstrom": [10.5, 10.5, 29.0], "elements": "O O Si O O O O Si O O O Si O O O Si O Si Si O O O O O O O Si O Si Si O O O Si O O Si O Si O Si O O O O Si O O Si O Si O O O O Si O O Si O O Si Si O O Si Si O Si Si O O O O Hf O O O O O O O O O Hf Hf O Hf Hf O O Hf O Hf O O O Hf O Hf Hf O O O O O O Hf Hf O O O Hf Hf O O Hf O Hf O O Hf O O O Hf O O O O Hf Hf O Hf O O O Hf O O O O Hf Hf O O O O O Ba Ba Gd O O Gd O Gd Gd O Gd O O Gd", "tags": "1000100110000110010010110010011010101111100110011111001110000100111100112212111222122212111221121121212122212211121212112222122111122211211121211111111111111111111", "positions_angstrom": [[6.355, 9.019, 9.715], [10.329, 9.98, 5.255], [3.38, 1.358, 5.958], [6.757, 5.049, 8.152], [0.743, 9.519, 9.779], [6.169, 8.656, 5.454], [4.841, 9.188, 7.637], [3.411, 8.586, 11.788], [2.258, 3.164, 12.474], [3.032, 5.545, 5.03], [8.821, 7.913, 5.331], [7.364, 7.682, 5.998], [7.902, 3.769, 6.183], [8.024, 7.22, 10.3], [3.417, 2.363, 10.364], [0.332, 0.782, 6.073], [10.494, 8.426, 7.363], [4.211, 2.075, 8.973], [10.331, 9.633, 8.452], [9.469, 2.91, 8.179], [9.086, 4.613, 10.122], [4.723, 3.605, 8.779], [4.859, 5.991, 9.756], [5.177, 0.802, 9.282], [10.488, 4.592, 6.475], [1.016, 7.548, 5.064], [10.182, 3.671, 9.445], [3.54, 8.05, 5.692], [9.413, 3.357, 6.618], [4.637, 6.029, 11.366], [8.215, 2.615, 11.633], [0.295, 0.471, 7.676], [0.336, 2.706, 10.533], [10.304, 8.426, 5.733], [3.383, 6.948, 11.688], [1.853, 0.997, 5.637], [0.816, 9.9, 11.359], [5.959, 6.75, 12.008], [3.728, 3.03, 11.818], [6.613, 0.202, 13.503], [1.009, 2.275, 11.938], [9.912, 2.078, 5.751], [6.963, 6.157, 5.694], [6.532, 4.209, 10.572], [0.881, 4.643, 8.943], [3.625, 4.202, 5.796], [1.872, 6.428, 7.195], [1.813, 8.832, 12.079], [7.692, 8.345, 9.135], [3.849, 9.216, 10.305], [5.726, 4.714, 9.295], [1.575, 0.806, 11.597], [3.558, 1.579, 7.565], [3.666, 2.724, 5.106], [4.687, 2.024, 12.631], [4.98, 9.678, 9.211], [4.311, 8.968, 13.039], [4.324, 0.111, 5.491], [2.386, 6.914, 5.711], [5.187, 4.408, 6.163], [7.48, 7.823, 7.597], [7.616, 6.861, 11.861], [4.714, 9.126, 6.036], [2.556, 3.998, 7.019], [9.944, 9.934, 12.183], [8.007, 4.102, 11.212], [5.688, 1.532, 13.79], [10.493, 2.332, 13.184], [6.7, 4.818, 6.54], [1.29, 4.928, 7.431], [8.078, 5.32, 12.348], [8.811, 9.52, 9.017], [6.332, 5.727, 23.906], [1.082, 8.481, 22.146], [2.97, 3.22, 18.595], [1.074, 5.754, 21.954], [9.823, 3.439, 16.684], [7.836, 10.38, 17.98], [6.878, 2.598, 14.132], [4.586, 8.483, 22.134], [4.584, 0.508, 21.949], [6.332, 0.477, 23.902], [6.286, 10.145, 20.175], [2.829, 5.729, 23.9], [9.834, 9.601, 22.443], [8.08, 1.764, 23.538], [1.782, 0.43, 14.95], [8.081, 7.013, 23.536], [1.065, 0.247, 19.763], [2.851, 9.693, 20.294], [3.017, 8.708, 16.152], [4.582, 1.766, 23.532], [4.58, 3.232, 22.143], [4.385, 0.537, 19.851], [6.246, 4.71, 20.277], [9.832, 8.166, 23.97], [4.483, 4.674, 18.152], [8.246, 0.499, 19.769], [6.33, 8.168, 23.958], [6.318, 3.612, 18.45], [4.582, 7.018, 23.527], [1.028, 4.268, 18.447], [6.33, 2.918, 23.967], [9.384, 5.995, 15.448], [1.078, 3.229, 22.143], [9.829, 5.724, 23.906], [8.088, 8.478, 22.145], [0.316, 5.291, 16.533], [9.827, 4.348, 22.436], [9.828, 2.916, 23.963], [4.291, 10.081, 18.066], [2.562, 1.706, 19.824], [8.142, 6.109, 19.917], [2.828, 4.349, 22.436], [9.812, 9.804, 20.344], [2.835, 8.168, 23.957], [2.675, 8.34, 18.131], [9.835, 0.476, 23.915], [9.528, 3.37, 18.689], [2.912, 4.561, 20.268], [2.829, 2.917, 23.963], [2.835, 9.6, 22.432], [8.087, 0.502, 21.958], [4.583, 5.753, 21.95], [6.853, 3.164, 16.643], [1.08, 1.764, 23.535], [2.836, 0.476, 23.9], [1.421, 9.923, 18.016], [4.482, 7.314, 18.066], [8.088, 4.908, 18.315], [3.288, 0.282, 16.144], [6.332, 4.349, 22.437], [8.078, 3.225, 22.143], [1.079, 7.015, 23.534], [9.802, 4.509, 20.35], [10.134, 1.561, 19.201], [8.079, 5.752, 21.954], [1.08, 5.902, 19.781], [6.522, 7.21, 19.619], [2.72, 7.074, 19.88], [1.077, 0.506, 21.954], [1.403, 6.758, 17.602], [6.338, 9.601, 22.432], [4.578, 6.068, 19.728], [9.889, 6.97, 19.595], [4.321, 4.54, 11.931], [4.867, 1.115, 15.167], [6.479, 9.281, 15.981], [4.883, 2.235, 18.905], [0.154, 8.933, 14.655], [3.773, 6.057, 15.667], [6.175, 8.806, 18.041], [1.589, 4.475, 15.394], [6.135, 6.229, 14.97], [8.635, 1.028, 12.925], [9.261, 0.749, 15.087], [0.701, 2.259, 15.286], [7.584, 4.725, 15.023], [8.03, 7.925, 12.962], [7.328, 0.876, 16.038], [2.576, 2.076, 16.972], [7.752, 2.42, 19.322], [6.166, 8.41, 14.026]]}, "structure_after_r2SCAN": {"cell_angstrom": [10.5, 10.5, 29.0], "elements": "O O Si O O O O Si O O O Si O O O Si O Si Si O O O O O O O Si O Si Si O O O Si O O Si O Si O Si O O O O Si O O Si O Si O O O O Si O O Si O O Si Si O O Si Si O Si Si O O O O Hf O O O O O O O O O Hf Hf O Hf Hf O O Hf O Hf O O O Hf O Hf Hf O O O O O O Hf Hf O O O Hf Hf O O Hf O Hf O O Hf O O O Hf O O O O Hf Hf O Hf O O O Hf O O O O Hf Hf O O O O O Ba Ba Gd O O Gd O Gd Gd O Gd O O Gd", "tags": "1000100110000110010010110010011010101111100110011111001110000100111100112212111222122212111221121121212122212211121212112222122111122211211121211111111111111111111", "positions_angstrom": [[6.342, 9.087, 9.704], [10.329, 9.98, 5.255], [3.38, 1.358, 5.958], [6.757, 5.049, 8.152], [0.731, 9.536, 9.775], [6.169, 8.656, 5.454], [4.841, 9.188, 7.637], [3.276, 8.56, 11.737], [2.078, 3.224, 12.402], [3.032, 5.545, 5.03], [8.821, 7.913, 5.331], [7.364, 7.682, 5.998], [7.902, 3.769, 6.183], [7.967, 7.272, 10.305], [3.228, 2.414, 10.258], [0.332, 0.782, 6.073], [10.494, 8.426, 7.363], [4.156, 2.095, 8.969], [10.331, 9.633, 8.452], [9.469, 2.91, 8.179], [9.061, 4.616, 10.144], [4.723, 3.605, 8.779], [4.792, 6.024, 9.683], [5.09, 0.813, 9.345], [10.488, 4.592, 6.475], [1.016, 7.548, 5.064], [10.148, 3.672, 9.452], [3.54, 8.05, 5.692], [9.413, 3.357, 6.618], [4.544, 6.028, 11.291], [8.069, 2.704, 11.722], [0.295, 0.471, 7.676], [0.21, 2.628, 10.516], [10.304, 8.426, 5.733], [3.275, 6.926, 11.625], [1.853, 0.997, 5.637], [0.725, 9.902, 11.357], [5.849, 6.763, 11.964], [3.535, 3.057, 11.721], [6.332, 0.229, 13.556], [0.863, 2.25, 11.944], [9.912, 2.078, 5.751], [6.963, 6.157, 5.694], [6.486, 4.321, 10.583], [0.867, 4.625, 8.946], [3.625, 4.202, 5.796], [1.872, 6.428, 7.195], [1.682, 8.784, 12.038], [7.666, 8.382, 9.123], [3.794, 9.178, 10.281], [5.695, 4.748, 9.274], [1.496, 0.792, 11.656], [3.558, 1.579, 7.565], [3.666, 2.724, 5.106], [4.452, 1.995, 12.508], [4.933, 9.686, 9.213], [4.103, 8.961, 13.035], [4.324, 0.111, 5.491], [2.386, 6.914, 5.711], [5.187, 4.408, 6.163], [7.48, 7.823, 7.597], [7.515, 6.928, 11.854], [4.714, 9.126, 6.036], [2.556, 3.998, 7.019], [9.815, 9.934, 12.111], [7.951, 4.182, 11.24], [5.359, 1.546, 13.753], [10.313, 2.274, 13.158], [6.7, 4.818, 6.54], [1.29, 4.928, 7.431], [8.025, 5.422, 12.336], [8.799, 9.542, 8.991], [5.692, 5.749, 23.843], [0.442, 8.503, 22.082], [2.377, 3.212, 18.536], [0.434, 5.775, 21.891], [9.231, 3.52, 16.593], [7.279, 10.389, 17.984], [6.484, 2.654, 14.156], [3.946, 8.504, 22.071], [3.945, 0.529, 21.886], [5.693, 0.498, 23.838], [5.655, 10.188, 20.13], [2.19, 5.75, 23.837], [9.195, 9.622, 22.38], [7.441, 1.786, 23.475], [1.401, 0.386, 14.872], [7.441, 7.034, 23.473], [0.415, 0.267, 19.703], [2.214, 9.714, 20.241], [2.455, 8.703, 16.149], [3.942, 1.787, 23.469], [3.941, 3.253, 22.08], [3.737, 0.549, 19.808], [5.628, 4.697, 20.239], [9.192, 8.187, 23.907], [3.891, 4.667, 18.105], [7.635, 0.554, 19.744], [5.69, 8.19, 23.894], [5.701, 3.587, 18.446], [3.942, 7.039, 23.464], [0.422, 4.238, 18.407], [5.69, 2.94, 23.904], [9.005, 6.077, 15.425], [0.438, 3.25, 22.08], [9.189, 5.745, 23.843], [7.448, 8.499, 22.082], [-0.127, 5.283, 16.506], [9.188, 4.369, 22.373], [9.189, 2.938, 23.9], [3.671, 10.096, 18.028], [1.922, 1.708, 19.739], [7.538, 6.084, 19.864], [2.189, 4.371, 22.373], [9.18, 9.853, 20.315], [2.196, 8.189, 23.894], [2.079, 8.364, 18.127], [9.196, 0.497, 23.852], [8.896, 3.389, 18.602], [2.291, 4.559, 20.208], [2.19, 2.939, 23.9], [2.195, 9.622, 22.369], [7.448, 0.524, 21.895], [3.943, 5.774, 21.887], [6.349, 3.036, 16.713], [0.44, 1.786, 23.472], [2.197, 0.498, 23.836], [0.708, 9.816, 18.034], [3.881, 7.316, 18.067], [7.438, 4.913, 18.235], [2.897, 0.252, 16.041], [5.692, 4.371, 22.374], [7.439, 3.246, 22.08], [0.439, 7.036, 23.471], [9.157, 4.496, 20.28], [9.51, 1.575, 19.078], [7.44, 5.774, 21.891], [0.489, 5.902, 19.726], [5.912, 7.18, 19.629], [2.119, 7.08, 19.871], [0.438, 0.528, 21.891], [0.879, 6.724, 17.62], [5.699, 9.622, 22.369], [3.966, 6.065, 19.69], [9.285, 6.942, 19.562], [4.201, 4.532, 11.818], [4.446, 1.14, 15.075], [5.93, 9.288, 15.985], [4.261, 2.255, 18.931], [-0.173, 8.814, 14.578], [3.362, 6.077, 15.687], [5.596, 8.824, 18.062], [1.191, 4.455, 15.435], [5.752, 6.195, 15.012], [8.386, 0.958, 12.852], [8.904, 0.753, 15.055], [0.272, 2.194, 15.307], [7.216, 4.651, 15.179], [7.858, 8.022, 12.966], [6.916, 0.856, 15.995], [2.116, 1.99, 16.936], [7.156, 2.462, 19.341], [5.916, 8.34, 14.036]]}, "run_times": ["melt and quench of 2 cells with the learned potential PET-MAD, 64 runs (163 atoms): 2,073 to 5,103 s each on 4 vCPUs (AMD EPYC, Intel Xeon).", "r²SCAN relaxation in VASP, 128 runs (163 atoms): 1,079 to 4,768 s each on 16 vCPUs (AMD EPYC, Intel Xeon).", "HSE06 single point in VASP, 4 runs (163 atoms): 1,829 to 2,457 s each on 16 vCPUs (AMD EPYC, Intel Xeon)."]}